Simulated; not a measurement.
{"formula": "C7H3N2O6Rb", "space_group": "C2/c", "property": "effective masses", "method": {"name": "r²SCAN+rVV10 without spin–orbit coupling or phonons, as the bare bands' conductivity masses, averaged over each edge's carriers at 300 K", "program": "The DFT code and BoltzTraP2 26.3.1"}, "notes": ["A carrier's mass is the harmonic mean over directions.", "The distance to the next band is the least at one k-point, among the states within 0.1 eV of the edge.", "A density-of-states mass gives the effective density of states at 300 K, and can lie under the conductivity mass where a band isn't parabolic.", "Values are capped at 50 mₑ. A heavier mass is only rough, and the interpolation's noise can make it far too light.", "Coordinates of k are in the reciprocal axes of the conventional cell.", "The remaining notes are on the crystal's structure and ground state.", "The gap in r²SCAN+rVV10 is typically 20 to 30% too narrow, by our tests."], "caution": "Some of these results are doubtful; see the notes after them.", "structure": {"cell": {"a": 10.058, "b": 18.461, "c": 7.391, "beta": 138.51}, "sites": [["Rb", "4e", 0, 0.0451, 0.25], ["C", "4e", 0, 0.6342, 0.25], ["C", "4e", 0, 0.7868, 0.25], ["C", "4e", 0, 0.869, 0.25], ["C", "8f", 0.0523, 0.251, 0.9592], ["C", "8f", 0.0542, 0.3262, 0.9568], ["O", "8f", 0.0128, 0.1006, 0.9145], ["O", "8f", 0.096, 0.4315, 0.1625], ["O", "8f", 0.2051, 0.3314, 0.3909], ["N", "8f", 0.1222, 0.366, 0.1857], ["H", "4e", 0, 0.5757, 0.25], ["H", "8f", 0.092, 0.222, 0.1218]], "relaxed_in": "r²SCAN+rVV10", "starting_structure": "a measured one from the Crystallography Open Database"}, "values": {"electron_mass_mₑ": 3.4, "electron_masses_by_direction_mₑ": {"at 6° from the normal to the ab plane": 1.7, "at 6° from a": 4.8, "along b": 11}, "electron_density_of_states_mass_mₑ": 3.4, "effective_density_of_conduction_states_at_300_K_per_cm3": 1.6e+20, "conduction_bottom_at": "Γ", "distance_to_the_next_conduction_band_eV": 0.21, "hole_mass_mₑ": 42, "hole_masses_by_direction_mₑ": {"along c": 15, "normal to the bc plane": "over 50", "along b": "over 50"}, "hole_density_of_states_mass_mₑ": 23, "effective_density_of_valence_states_at_300_K_per_cm3": 2.7e+21, "valence_top_at": "zone-boundary point k = (0, 1, 0)", "distance_to_the_next_valence_band_eV": 0.0}, "ground_state": {"method": "r²SCAN+rVV10", "program": "dft", "energy_above_hull_meV_per_atom": 508, "magnetic_order": "none"}, "notes_on_the_results": {"notes": ["The valence band comes within 0.02 eV of its top at Γ too.", "Holes, whose edge lies at the zone-boundary point k = (0, 1, 0): 14.6 mₑ along c, 570 normal to the bc plane and 1200 along b, with a harmonic mean of 42.3. Their band comes within 0.02 eV of that edge at Γ, where the gap counts as direct. Their density-of-states mass, with all bands and valleys, is 22.6 mₑ. At the edge's own wavevector, the next band lies 0.15 eV lower. Among the states within 0.1 eV of the edge, that vertical distance falls to zero.", "The gap of these bands, 1.96 eV, is well under HSE06's with spin–orbit coupling, 3.27, so their edges may be other states than the real ones, or have other shapes.", "The remaining notes are on the crystal's structure and ground state.", "Its volume ends 6% smaller than in the measured structure from which it began."], "on_the_method": {"known_error": "We have no test on bands as narrow as its electrons' and holes', whose masses depend strongly on the functional, and whose real carriers often hop as small polarons."}}, "run_times": {"this_property": ["r²SCAN+rVV10 single point with band energies, 5 runs (38 atoms, 24 k-points): from 7 s (bands at 1 k-point) to 52 s (bands at 320 k-points) on 16 vCPUs (AMD EPYC), summing to 2.5 min.", "BoltzTraP2, band interpolation and Boltzmann transport (38 atoms, 8 bands, 253 irreducible k-points): 4 s on 4 vCPUs (AMD EPYC).", "Together these used 40 vCPU-minutes."]}}